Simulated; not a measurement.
{"formula": "PbAlPuO6", "space_group": "P-31c", "property": "magnetic ground state among collinear orders", "method": {"name": "r²SCAN", "program": "dft", "known_error": "On compounds of Ce, Yb and the actinides in our tests, it told rightly whether a magnet has a net moment or is an antiferromagnet in 29 of 41, and gave moments to 30 of 43 that have no magnetic order."}, "notes": ["The moments are spins alone, and a site's is that within a sphere whose radius is about 0.4 of its atom's shortest bond.", "A partly filled 5f shell has several states in r²SCAN, and a calculation can end in one that is up to 0.1 eV per atom above the lowest, with another gap and another ranking of the magnetic orders.", "The moments on plutonium are the spins alone, without the orbital moment, which opposes the spin and is usually as large or larger. The real moments on plutonium, and their order, may be quite different, or they may vanish.", "r²SCAN puts the filled 5f levels of plutonium too high and the empty ones too low, so the real gap may be much wider than r²SCAN's, as it was by 1.5 to 2 eV in our tests of three dioxides.", "The ground state's band edges weren't searched for again with spin–orbit coupling, so its gap with that may be too wide. The ground state's two gaps alone don't show whether spin–orbit coupling has inverted the bands.", "With spin–orbit coupling a gap in r²SCAN is usually too narrow, unless the bands are inverted, so it needn't be nearer the real one than the gap without.", "The nearest spins form triangles, whose three spins can't all be opposed. So a non-collinear order, which this search leaves out, may be lower."], "caution": "Some of these results are doubtful; see the notes after them.", "values": {"magnetic_order": "antiferromagnetic", "kind_of_order_is_decided_in_this_method": true, "net_moment_μB_per_formula_unit": 0.0, "site_moments_μB": {"Pu": [1.19, -1.19], "O": [0.06, -0.06]}, "with_spin_orbit": {"sizes_of_spin_moments_μB": {"Pu": 1.08}}, "without_it_on_the_same_k_points": {"sizes_of_spin_moments_μB": {"Pu": 1.19}}, "list_of_orders": [{"order": "the ground state's order (spins opposed in 2/3 of the Pu–Pu pairs at 5.21 Å and 1/3 at 6.19 Å)", "energy_meV_per_magnetic_atom": -0.5}, {"order": "spins opposed in 2/3 of the Pu–Pu pairs at 5.21 Å and half at 6.19 Å", "energy_meV_per_magnetic_atom": -0.4}, {"order": "spins opposed in 2/3 of the Pu–Pu pairs at 5.21 Å and 2/3 at 6.19 Å", "energy_meV_per_magnetic_atom": -0.3}, {"order": "spins opposed in none of the Pu–Pu pairs at 5.21 Å and all at 6.19 Å", "energy_meV_per_magnetic_atom": -0.1}, {"order": "parallel spins", "energy_meV_per_magnetic_atom": 0}]}, "structure": {"cell": {"a": 5.207, "c": 10.811}, "sites": [["Pb", "2b", 0, 0, 0], ["Al", "2c", "1/3", "2/3", 0.25], ["Pu", "2d", "2/3", "1/3", 0.25], ["O", "12i", 0.0121, 0.377, 0.1512]], "relaxed_in": "r²SCAN", "starting_structure": "a calculated one from the Alexandria database"}, "ground_state": {"method": "r²SCAN", "program": "dft", "energy_above_hull_meV_per_atom": 130}, "notes_on_the_results": {"notes": ["The values with spin–orbit coupling rest on a further run, with no atom moved and the spins started along c. All the others leave it out. A first run with the coupling lost most or all of the spin moments, or their order, so the values with it are from a repeat, which started from larger moments and ended lower in energy. A small change in an actinide's spin doesn't show that the coupling matters little.", "By their coarse meshes of k-points, the list's energies can be several meV off.", "The lowest orders that were compared lie within 1 meV per magnetic atom of each other, so in this method the crystal would order only below about 10 K, if at all, unless other pairs of spins couple more strongly.", "Spins are opposed in 2/3 of the Pu–Pu pairs at 5.21 Å and in 1/3 at 6.19 Å. The spins form (100) layers 1.5 to 3.0 Å apart, two up and two down.", "This is the lowest state found from seven collinear starts. The list's distances and energies, per Pu, are from rougher runs with fewer k-points, on the structure relaxed from parallel spins. With the full k-points, and relaxed only where that promised a gain, this state lies 0.5 meV per Pu below parallel spins. Relaxing this order promised next to no gain, so its structure is the one to which the parallel start relaxed. The list leaves out further states, from 0.0 up."]}}